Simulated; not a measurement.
{"formula": "Y2NiPt2", "space_group": "Immm", "property": "plasma frequency and Fermi velocity", "method": {"name": "r²SCAN", "program": "The DFT code and BoltzTraP2 26.3.1", "known_error": "In our tests on 28 metals, its plasma frequencies missed the measured ones by 13% in the median and were mostly too high, most of all in the magnets Fe and FeSn, at 1.7 and 2.6 times the measured."}, "notes": ["BoltzTraP2 interpolated the bands from 887 irreducible k-points. The sums over the Fermi surface are at 300 K, without spin–orbit coupling. The plasma frequency is Drude's, unscreened. All electrons are taken to have one mean free path λ, which isn't calculated. Correlations that make electrons heavier are left out.", "These are the figures of the magnetic order that is given, and can change much with that order."], "caution": "The crystal's structure or ground state is in some doubt; see the notes after the results.", "values": {"plasma_frequency_eV": 3.52, "rms_fermi_velocity_1e5_m_per_s": 3.4, "resistivity_times_mean_free_path_1e-16_ohm_m2": 15.6, "lowest_plasma_frequency_eV": 3.21, "highest_plasma_frequency_eV": 4.04, "resistivity_times_mean_free_path_along_best_axis_1e-16_ohm_m2": 12.6, "resistivity_times_mean_free_path_along_worst_axis_1e-16_ohm_m2": 18.1, "spin_polarisation_of_current_percent": 14}, "structure": {"cell": {"a": 4.266, "b": 5.574, "c": 8.312}, "sites": [["Y", "4i", 0, 0, 0.303], ["Ni", "2b", 0, 0.5, 0.5], ["Pt", "4g", 0, 0.2538, 0]], "relaxed_in": "r²SCAN", "starting_structure": "a calculated one from the Alexandria database"}, "ground_state": {"method": "r²SCAN", "program": "dft", "energy_above_hull_meV_per_atom": 105, "magnetic_order": "ferromagnetic", "kind_of_order_is_decided_in_this_method": false}, "notes_on_the_results": {"notes": ["The plasma frequency is 4.04 eV along a, 3.26 along b and 3.21 along c, with a root mean square of 3.52.", "The resistivity times λ is 12.6 × 10⁻¹⁶ Ω m² along a, 17.4 along c and 18.1 along b, with a harmonic mean of 15.6.", "The mean plasma frequency is 2.66 eV for the majority spin and 2.31 eV for the minority spin, which add in squares. In these sums the two spins have 0.39 and 0.42 states per eV and atom, with root-mean-square velocities of 3.72 and 3.08 × 10⁵ m/s. With one relaxation time, the current's spin polarisation is 14%, in favour of the majority spin.", "The remaining notes are on the crystal's structure and ground state.", "The magnetic order is undecided, since the lowest states are too close to rank with confidence. DFT often gives a metal weak moments that the real one lacks, so this one's may not be real."]}, "run_times": {"this_property": ["r²SCAN single point with band energies, 5 runs (5 atoms, 864 k-points, spin-polarised): from 13 s (bands at 132 k-points) to 21 s (bands at 887 k-points) on 16 vCPUs (AMD EPYC), summing to 86 s.", "BoltzTraP2, band interpolation and Boltzmann transport, 3 runs (5 atoms, 10 bands): from 8 s (132 irreducible k-points) to 12 s (887 irreducible k-points) on 4 vCPUs (Intel Xeon), summing to 30 s.", "Together these used 25 vCPU-minutes."]}}